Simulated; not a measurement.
{"formula": "MnPdRhO6", "space_group": "P-31c", "property": "magnetic ground state among collinear orders", "method": {"name": "r²SCAN", "program": "dft", "known_error": "On oxides and halides that come out as metals without a U in our tests, it told rightly whether a magnet has a net moment or is an antiferromagnet in 25 of 44, and gave moments to 32 of 38 that have no magnetic order. Its competing phases and elements may have used any of our builds. Put on one zero, their energies agreed within 0.13 meV per atom in nine of ten, but about one magnetic run in fifty ended in another state."}, "notes": ["The moments are spins alone, and a site's is that within a sphere whose radius is about 0.4 of its atom's shortest bond. That holds only a third to three quarters of a 4d or 5d ion's spin.", "The polarisation is averaged over about 0.1 eV.", "Without a U, r²SCAN can turn an insulating oxide or halide with moments into a metal.", "r²SCAN can give a metal moments that are too large, or that the real one lacks, and can choose the wrong order."], "caution": "Some of these results are doubtful; see the notes after them.", "structure": {"cell": {"a": 4.958, "c": 8.323}, "sites": [["Mn", "2b", 0, 0, 0], ["Pd", "2c", "1/3", "2/3", 0.25], ["Rh", "2d", "2/3", "1/3", 0.25], ["O", "12i", 0.0032, 0.334, 0.6198]], "relaxed_in": "r²SCAN", "starting_structure": "a calculated one from the Alexandria database"}, "values": {"magnetic_order": "ferrimagnetic", "kind_of_order_is_decided_in_this_method": true, "net_moment_μB_per_formula_unit": 2.0, "magnetisation_T": 0.26, "site_moments_μB": {"Mn": 2.48, "Rh": -0.41, "O": -0.05}, "spin_polarisation_at_fermi_level_percent": 100, "whole_band_gap_of_the_insulating_spin_eV": 0.52, "list_of_orders": [{"order": "parallel spins on Mn with Rh opposed", "energy_meV_per_magnetic_atom": 0}, {"order": "spins opposed in all of the Mn–Mn pairs at 4.16 Å and none at 4.96 Å", "energy_meV_per_magnetic_atom": 7.5}, {"order": "spins opposed in none of the Mn–Mn pairs at 4.16 Å and 2/3 at 4.96 Å", "energy_meV_per_magnetic_atom": 21}, {"order": "spins opposed in all of the Mn–Mn pairs at 4.16 Å and 2/3 at 4.96 Å", "energy_meV_per_magnetic_atom": 38}]}, "ground_state": {"method": "r²SCAN", "program": "dft", "energy_above_hull_meV_per_atom": 158}, "notes_on_the_results": {"notes": ["By their coarse meshes of k-points, the list's energies can be several meV off.", "This is the lowest state found from 21 collinear starts. The list's distances and energies, per Mn, are from rougher runs with fewer k-points, on the structure relaxed from parallel spins. With the two compared states relaxed and with the full k-points, the best other state whose large spins aren't parallel lies 6.2 meV per Mn higher. The list leaves out further states, from +46 up.", "The Mn ions lie on a symmetry axis and, by a rough count from the net moment, may have their d level partly filled. Uniform strains that split it led to no clearly lower state, but no run started from a Jahn–Teller distortion that alternates from ion to ion. So r²SCAN could have missed a gap that needs such a distortion, or an order of the orbitals or charges.", "It is a half-metal, with its gap in the minority spin.", "The ground state leaves out spin–orbit coupling, which is strong on Rh, and can change or remove the moments, and with them the order and any gap."]}}